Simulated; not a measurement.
{"formula": "BaTi4O9", "space_group": "Pmmn", "property": "relaxed structure and ground state", "method": {"name": "B3LYP", "program": "dft", "in_general": "The crystal is relaxed with density functional theory in a plane-wave PAW code, using B3LYP, a hybrid functional that was fitted to molecules, with a fifth of exact exchange, with spin. DFT starts from a learned potential's guess (PET-MAD or PET-OMat) where that lies near the starting structure, and from the starting structure too where the guess goes far. A few collinear magnetic orders are tried wherever a moment survives, and the relaxation keeps the starting symmetry unless such an order lowers it. All this is at 0 K, for perfectly ordered crystals, without zero-point energy, spin–orbit coupling, a Hubbard U or long-range dispersion forces. Here r²SCAN relaxes each crystal first and searches its magnetic orders. B3LYP then relaxes it again on a coarser k-mesh, and its energy is corrected to the usual mesh by the change that r²SCAN shows between the two. In HSE06, where we tested it, that leaves an error of about 2 meV per atom in an insulator, and up to 20 in a metal. Where both functionals give a crystal no moments and a gap of over 0.15 eV, and r²SCAN shows that the coarser mesh displaces its structure, that is corrected in the same way."}, "structure": {"origin_choice": 2, "cell": {"a": 3.794, "b": 14.686, "c": 6.384}, "sites": [["Ba", "2a", 0.25, 0.25, 0.2201], ["Ti", "4e", 0.25, 0.5386, 0.6971], ["Ti", "4e", 0.25, 0.6284, 0.2474], ["O", "2b", 0.25, 0.75, 0.1659], ["O", "4e", 0.25, 0.0103, 0.345], ["O", "4e", 0.25, 0.0983, 0.7615], ["O", "4e", 0.25, 0.5977, 0.9341], ["O", "4e", 0.25, 0.6497, 0.5398]], "relaxed_in": "B3LYP", "starting_structure": "a calculated one from the Materials Project", "before_relaxation": {"space_group": "Pmmn", "origin_choice": 2, "cell": {"a": 3.797, "b": 14.599, "c": 6.331}, "sites": [["Ba", "2a", 0.25, 0.25, 0.2123], ["Ti", "4e", 0.25, 0.5378, 0.6934], ["Ti", "4e", 0.25, 0.628, 0.2461], ["O", "2b", 0.25, 0.75, 0.1608], ["O", "4e", 0.25, 0.0104, 0.3493], ["O", "4e", 0.25, 0.0991, 0.7593], ["O", "4e", 0.25, 0.5957, 0.9381], ["O", "4e", 0.25, 0.6509, 0.5425]]}}, "values": {"volume_Å3_per_atom": 12.7, "density_g_per_cm3": 4.41, "band_gap_eV": 4.67, "least_direct_gap_eV": 4.91, "magnetic_order": "none"}, "notes_on_the_results": {"notes": ["Relaxed BaTi₄O₉: space group Pmmn, 28 atoms in the primitive cell, 12.70 Å³ per atom, 4.41 g/cm³", "Neighbours: Ba has 10 O (4 at 2.85, 4 at 3.09 and 2 at 3.11 Å) [4 more O at 3.61 to 3.68 Å]. Ti1 has 6 O (5 at 1.74 to 2.05 and 1 at 2.36 Å) [TiO₆ octahedron, uneven bonds, angles 76 to 108°]. Ti2 has 6 O at 1.86 to 2.13 Å [TiO₆ octahedron, uneven bonds, angles 78 to 102°]. O1 has 2 Ti at 1.86 Å (148° apart) and 2 Ba at 3.11 Å. O2 has 4 Ti (2 at 1.96, 1 at 2.13 and 1 at 2.36 Å). O3 has 3 Ti (2 at 1.95 and 1 at 2.05 Å). O4 has 2 Ti at 1.74 and 2.05 Å (163° apart) and 2 Ba at 3.09 Å. O5 has 2 Ti at 1.89 and 1.92 Å (112° apart) and 2 Ba at 2.85 Å. The shortest Ti–Ti distance is 3.12 Å, Ba–Ti 3.68 Å and Ba–Ba 3.79 Å.", "Formation energy: −3.403 eV per atom, from bcc Ba (space group Im-3m), hcp Ti (space group P6_3/mmc) and O₂ molecules.", "Magnetism: no moments.", "r²SCAN had relaxed the crystal to 12.46 Å³ per atom.", "Band gap (B3LYP): 4.67 eV, indirect, from the zone-boundary point k = (0.5, 0.5, 0.5) to Γ. The least direct gap is 4.91 eV, at Γ. On this structure r²SCAN's gap is 3.21 eV, and its least direct gap is 3.45 eV. Here k is in the reciprocal axes of the conventional cell."]}, "run_times": {"this_calculation": ["r²SCAN single point, 2 runs (28 atoms): 6 s (12 k-points) and 18 s (24 k-points, spin-polarised) on 4 vCPUs (AMD EPYC).", "r²SCAN single point, 2 runs (28 atoms, 112 k-points): 9 to 10 s each on 16 vCPUs (AMD EPYC).", "r²SCAN relaxation (28 atoms, 24 k-points, 8 steps): 13 s on 16 vCPUs (AMD EPYC).", "B3LYP relaxation (28 atoms, 12 k-points, 7 steps): 72 s on 16 vCPUs (AMD EPYC).", "r²SCAN single point with band energies, 2 runs (28 atoms, 24 k-points): 11 s (bands at 22 k-points) and 17 s (bands at 57 k-points) on 16 vCPUs (Intel Xeon).", "B3LYP single point with band energies (28 atoms, 18 k-points, bands at 3 k-points): 27 s on 16 vCPUs (AMD EPYC).", "Together these used 44 vCPU-minutes."]}}